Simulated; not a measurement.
{"formula": "LaWBO6", "space_group": "P2_1", "property": "band gap", "method": {"name": "HSE06, without phonons or spin–orbit coupling, but for the values that name the coupling", "program": "dft"}, "notes": ["The change that spin–orbit coupling makes to the gap is from HSE06 made self-consistent with it.", "Coordinates of k are in the reciprocal axes of the conventional cell."], "structure": {"cell": {"a": 6.033, "b": 4.103, "c": 9.465, "beta": 99.82}, "sites": [["La", "2a", 0.1425, 0, 0.1981], ["W", "2a", 0.2878, 0.9366, 0.6449], ["B", "2a", 0.3838, 0.4169, 0.0015], ["O", "2a", 0.0596, 0.0123, 0.7455], ["O", "2a", 0.1756, 0.5175, 0.0043], ["O", "2a", 0.2322, 0.0145, 0.4586], ["O", "2a", 0.2812, 0.5054, 0.6591], ["O", "2a", 0.4273, 0.5183, 0.2691], ["O", "2a", 0.436, 0.0917, 0.0331]], "relaxed_in": "r²SCAN", "starting_structure": "a calculated one from the Materials Project"}, "values": {"band_gap_eV": 5.49, "gap_type": "indirect", "valence_top_at": "zone-boundary point k = (0.5, 0.5, −0.5)", "conduction_bottom_at": "Γ", "least_direct_gap_eV": 5.79, "least_direct_gap_at": "Γ", "band_gap_with_spin_orbit_eV": 5.43, "least_direct_gap_with_spin_orbit_eV": 5.76}, "ground_state": {"method": "r²SCAN", "program": "dft", "energy_above_hull_meV_per_atom": 3, "band_gap_eV": 4.42, "band_gap_with_spin_orbit_eV": 4.35, "magnetic_order": "none"}, "notes_on_the_results": {"on_the_method": {"known_error": "In our tests on 35 oxides of early transition metals to which it gave over 4 eV, HSE06's gap was always wider than the measured one, mostly an edge of absorption, by 1.0 eV on average."}}, "run_times": {"this_property": ["HSE06 single point with band energies, 2 runs (18 atoms): 22 s (30 k-points, bands at 8 k-points) and 23 s (18 k-points, bands at 3 k-points) on 16 vCPUs (AMD EPYC).", "HSE06+SOC single point with band energies (18 atoms, 18 k-points, bands at 3 k-points): 3.5 min on 16 vCPUs (AMD EPYC).", "Together these used 67 vCPU-minutes."]}}